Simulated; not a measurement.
{"formula": "Nd3BeCrS7", "space_group": "P6_3", "property": "orbital make-up of the electronic states", "method": {"name": "r²SCAN, with Löwdin's projections of the states", "program": "our DFT code", "known_error": "In our tests on 61 crystals, our DFT code and VASP agreed within 0.05 eV on a centre and 1 point on a share nine times in ten, but another choice of orbitals often changes a share by 10 to 60% of itself, and typically moves a centre by 0.1 eV, or by 0.3 for an early metal's d and 0.7 for a metal's p."}, "notes": ["Our DFT code projects the states on free atoms' orbitals, made orthogonal by Löwdin's method, and our own script averages over energy, so counts and shares are approximate.", "A shell's centre is the mean energy of the middle 80% of its filled states, over all its element's atoms, and its marks are the means around their 10% and 90% points. Its count includes its share of the bonds, so a formally empty shell has one too.", "Energies are from the valence-band top, and states are counted down to −17 eV. A shell may have gaps between its marks, so its centre is a mean and needn't be a level. Weight in a distant band can pull a mark far out, and the centre too.", "The shares of the highest filled and the lowest empty state are means over any states that are degenerate with them. Those within 0.3 eV can differ, since a flatter band nearby can outweigh that state.", "The rest of the states lies in shells that aren't named, such as most elements' outer s, or in no orbital, as between the atoms. Most metals' empty p shells aren't projected on, so their neighbours' counts and shares take in part of that weight.", "The d shell of Nd is wide enough to take in part of the neighbours' states, so its weight in the filled states can be too high.", "The remaining notes are on the crystal's structure and ground state.", "Nd is calculated as trivalent, with its 4f electrons held in the core, so their moment and levels are left out. Its PAW file is pslibrary's, regenerated with an added f projector that was set by agreement with VASP.", "r²SCAN can choose the wrong magnetic order, or give one to a crystal that really has none."], "caution": "The crystal's structure or ground state is in some doubt; see the notes after the results.", "structure": {"cell": {"a": 9.897, "c": 6.065}, "sites": [["Nd", "6c", 0.1518, 0.3926, 0], ["Be", "2b", "1/3", "2/3", 0.4134], ["Cr", "2a", 0, 0, 0.3169], ["S", "2b", "1/3", "2/3", 0.76], ["S", "6c", 0.0873, 0.22, 0.5725], ["S", "6c", 0.1056, 0.5823, 0.2858]], "relaxed_in": "r²SCAN", "starting_structure": "a calculated one from the Materials Project"}, "values": {"filled_shells": {"Nd 5d": {"electrons_per_atom": 1.8, "centre_eV": null, "lower_mark_eV": null, "upper_mark_eV": -1.0}, "Cr 3d": {"electrons_per_atom": 4.7, "centre_eV": -2.35, "lower_mark_eV": -5.4, "upper_mark_eV": -0.8}, "S 3p": {"electrons_per_atom": 4.7, "centre_eV": -2.24, "lower_mark_eV": -4.2, "upper_mark_eV": -0.7}}, "shares_within_0.3_eV_of_the_valence_band_top_percent": {"S 3p": 89, "Nd 5d": 5, "Cr 3d": 2, "the rest": 3}, "shares_within_0.3_eV_of_the_conduction_band_bottom_percent": {"Cr 3d": 54, "S 3p": 26, "Nd 5d": 14, "the rest": 6}, "shares_of_the_highest_filled_state_percent": {"S 3p": 91, "Nd 5d": 6, "the rest": 3}, "shares_of_the_lowest_empty_state_percent": {"Cr 3d": 58, "S 3p": 22, "Nd 5d": 15, "the rest": 5}}, "ground_state": {"method": "r²SCAN", "program": "our DFT code", "energy_above_hull_meV_per_atom": 32, "magnetic_order_without_4f_moments": "antiferromagnetic"}, "notes_on_the_results": {"notes": ["Part of Nd 5d lies far down, among the s bands, which pull its lower mark down to −11.1 eV, and can pull its centre too, which comes out at −3.27 eV, so neither is given as a value.", "The remaining notes are on the crystal's structure and ground state.", "Without a U, the gap in r²SCAN of a compound with moments on an open d shell can be several times too narrow."]}, "run_times": {"this_property": ["Our DFT code, r²SCAN single point with density of states (24 atoms, 36 k-points, 441-point k-mesh for the density of states, spin-polarised): 2.9 min on 16 vCPUs (AMD EPYC)."]}}